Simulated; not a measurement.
{"formula": "Nb2C", "space_group": "P-3m1", "property": "Seebeck coefficient against doping and temperature", "of": {"carriers": "holes"}, "method": {"name": "Boltzmann equation at a constant relaxation time, on HSE06's bands with spin–orbit coupling, as our own script fitted them to its levels and r²SCAN's", "program": "The DFT code and BoltzTraP2 26.3.1", "known_error": "In our tests on five undoped semimetals at 300 K, it had the wrong sign in two, and missed the measured coefficients by 8 to 79 μV/K, while it gave another, Fe₂VAl, a false gap of about 1 eV. In later tests with the DFT code on ScAs and WSi₂, whose bands overlap by over 1 eV, it had the right signs, and missed their small coefficients by up to 7 μV/K. Our only test on a doped crystal whose bands overlap by over 0.1 eV in r²SCAN was Cu₃SbSe₄, which is really a semiconductor, and there it missed measured coefficients by up to 370 μV/K."}, "notes": ["BoltzTraP2 interpolated the bands from 649 k-points that symmetry leaves distinct, and misses further points near the edges by about 9 meV.", "Each mass is that of one parabolic band with as many holes and the same conductivity or Seebeck coefficient. Those are of the holes alone, and count the undoped crystal's own among them.", "The values without an axis are for grains of all orientations side by side.", "While one sign of carrier conducts, the coefficient depends on how the relaxation time changes with energy, and not on its length. The second set of values has scattering in proportion to the density of states, which in doped crystals missed measurements by more, nearly always falling short, and sometimes had the wrong sign. Among undoped semimetals it had the measured sign in CoSi, NbP, NbAs, TaAs and ScAs, but on r²SCAN's bands not in Fe₂VAl.", "Doping only moves the Fermi level in the static crystal's bands, which is crude at 10²¹ per cm³. Phonon drag and polarons are left out, and whether the crystal can be so doped or so heated isn't calculated.", "The remaining notes are on the crystal's structure and ground state.", "A real form can lie above another if it is made at high pressure or temperature. DFT can also misrank two forms, as r²SCAN puts rutile above anatase, and hcp Co above bcc."], "caution": "Some of these results are doubtful; see the notes after them.", "structure": {"cell": {"a": 3.133, "c": 4.983}, "sites": [["Nb", "2d", "1/3", "2/3", 0.2504], ["C", "1a", 0, 0, 0]], "relaxed_in": "r²SCAN", "starting_structure": "a calculated one from the Materials Project"}, "values": {"net_doping_per_cm3": [1e+18, 1e+19, 1e+20, 1e+21], "seebeck_coefficient_microvolt_per_K": {"300 K": [-27, -27, -27, -29], "600 K": [-47, -47, -48, -48], "900 K": [-59, -59, -59, -54]}, "seebeck_coefficient_with_scattering_by_density_of_states_microvolt_per_K": {"300 K": [-16, -16, -16, -16], "600 K": [-31, -31, -31, -28], "900 K": [-40, -40, -40, -40]}, "seebeck_coefficient_by_axis_microvolt_per_K": {"a": {"300 K": [-28, -28, -28, -29], "600 K": [-49, -49, -49, -48], "900 K": [-61, -61, -60, -54]}, "c": {"300 K": [-25, -25, -26, -28], "600 K": [-45, -45, -45, -47], "900 K": [-58, -58, -58, -56]}}, "conductivity_over_relaxation_time_1e18_per_ohm_m_s": {"300 K": [210, 210, 200, 160], "600 K": [210, 210, 200, 160], "900 K": [210, 210, 210, 180]}, "conductivity_over_relaxation_time_by_axis_1e18_per_ohm_m_s": {"a": {"300 K": [190, 190, 190, 140], "600 K": [190, 190, 190, 150], "900 K": [200, 200, 190, 160]}, "c": {"300 K": [240, 240, 240, 190], "600 K": [240, 240, 240, 190], "900 K": [250, 250, 240, 200]}}, "undoped_seebeck_coefficient_microvolt_per_K": {"300 K": -27, "600 K": -47, "900 K": -59}, "undoped_seebeck_coefficient_with_scattering_by_density_of_states_microvolt_per_K": {"300 K": -16, "600 K": -31, "900 K": -40}, "undoped_seebeck_coefficient_by_axis_microvolt_per_K": {"a": {"300 K": -28, "600 K": -49, "900 K": -61}, "c": {"300 K": -25, "600 K": -45, "900 K": -58}}, "undoped_conductivity_over_relaxation_time_1e18_per_ohm_m_s": {"300 K": 210, "600 K": 210, "900 K": 210}, "undoped_conductivity_over_relaxation_time_by_axis_1e18_per_ohm_m_s": {"a": {"300 K": 190, "600 K": 190, "900 K": 200}, "c": {"300 K": 240, "600 K": 240, "900 K": 250}}, "undoped_carriers_of_each_sign_per_cm3": {"300 K": 1.1e+21, "600 K": 1.2e+21, "900 K": 1.3e+21}, "fermi_level_below_the_valence_band_top_eV": {"300 K": [0.35, 0.35, 0.36, 0.42], "600 K": [0.35, 0.35, 0.36, 0.42], "900 K": [0.36, 0.36, 0.37, 0.43]}, "conductivity_mass_in_electron_masses": {"300 K": [0.86, 0.86, 0.87, 0.89], "600 K": [0.85, 0.85, 0.86, 0.89], "900 K": [0.86, 0.86, 0.87, 0.9]}, "seebeck_mass_in_electron_masses": {"300 K": [1.3, 1.3, 1.3, 1.5], "600 K": [1.3, 1.3, 1.3, 1.4], "900 K": [1.5, 1.5, 1.5, 1.7]}, "overlap_of_these_bands_eV": 0.63}, "ground_state": {"method": "r²SCAN", "program": "dft", "energy_above_hull_meV_per_atom": 11, "magnetic_order": "none"}, "notes_on_the_results": {"notes": ["The bands are r²SCAN's, corrected by a fit to HSE06's own levels at 99 k-points. Near the edges the fit misses a point that is left out of it by about 13 meV, on average.", "The bands have an overlap of 0.63 eV, against an overlap of 0.56 eV in r²SCAN with spin–orbit coupling. A narrow gap or an overlap can change much with the method, and these results with it.", "Within 0.3 eV of their top, the valence bands have maxima at a point near k = (0, 0, 0.04) (2 valleys) and at a point near k = (0.11, 0, 0.08) (6 valleys, 0.15 eV lower). Here k is in the reciprocal axes of the conventional cell. Near the valence band's top the fit misses one of HSE06's own levels by 26 meV, so a valley there may be only the fit's, and the holes' masses and coefficients may be well off. Valleys with a barrier of under 15 meV between them count as one.", "If the real crystal has a gap, even HSE06 may leave it too narrow or closed, since the structure was relaxed without one, which can move the bonds that set it.", "The undoped crystal's own electrons and holes change the coefficient by 10 μV/K or more up to 10²¹ per cm³ at 300 K, up to 10²¹ at 600 K and up to 10²¹ at 900 K, and the second set's often at heavier doping and lower temperature too. Those values, of which some even have their sign reversed, hang on the overlap, and on giving electrons and holes the same relaxation time.", "The undoped values hang on the overlap, and the coefficient above all on the assumption that electrons and holes have the same relaxation time.", "No doping that was calculated gives the coefficient the carriers' own sign, so they have no power factor.", "The remaining notes are on the crystal's structure and ground state.", "The crystal lies 11 meV per atom above another structure of this formula, one from the Materials Project in space group Pnma."]}, "run_times": {"this_property": ["r²SCAN+SOC single point with band energies, 3 runs (3 atoms, 1,521 k-points): from 8 s (bands at 267 k-points) to 28 s (bands at 300 k-points) on 16 vCPUs (AMD EPYC), summing to 46 s.", "r²SCAN+SOC single point with band energies, 3 runs (3 atoms, 1,521 k-points): from 12 s (bands at 31 k-points) to 18 s (bands at 72 k-points) on 4 vCPUs, summing to 45 s.", "Gaussian-process model of a hybrid's correction to the bands, 4 runs: 2 s each on 4 vCPUs, summing to 8 s.", "HSE06+SOC single point with band energies, 3 runs (3 atoms, 240 k-points, light settings): from 2.2 min (bands at 20 k-points) to 3.2 min (bands at 28 k-points) on 16 vCPUs (AMD EPYC), summing to 7.9 min.", "BoltzTraP2, band interpolation and Boltzmann transport (3 atoms, 6 bands, 649 irreducible k-points): 17 s on 4 vCPUs (Intel Xeon).", "BoltzTraP2, band interpolation and search for valleys (3 atoms, 6 bands, 649 irreducible k-points): 11 s on 4 vCPUs (Intel Xeon).", "Together these used 2.4 vCPU-hours."]}}